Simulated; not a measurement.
{"step": "CHCHCHC(C)C* → CHCHCH* + CCC*", "face": "NiSi(111)", "about": "Part of a network of reactions for the thermal atomic layer deposition of NiSi on itself. The slab was cut from the crystal at rev-vdW-DF2's lattice (a = 5.156, b = 3.364, c = 5.600 Å), and is 8.2 Å thick, with its lowest 57% of atoms held and Ni and Si outermost. In rev-vdW-DF2 it had the lowest surface energy, by only 1 to 3%, of 39 endings of 9 low-index faces that aren't polar, each in its smallest cell, at chemical potentials midway between those of the film's equilibria with its two neighbouring solids. In rev-vdW-DF2's tests of this slab with Cl, CO and an adatom, a finer k-mesh than the energies' moved an energy of adsorption by up to 0.01 eV (0.8%), a wider cell (where the site was the same) by 0.009 eV (0.7%), and more held layers by 0.03 eV (2.3%), where the percentages are of those energies' mean size.", "method": "Plane-wave PAW DFT in our DFT code. rev-vdW-DF2 made the structures and vibrations, from starts that learned potentials proposed, and r²SCAN+rVV10, optB88-vdW and RPBE are single points on those structures. optB88-vdW is close kin to rev-vdW-DF2, so their agreement shows little, and RPBE has no dispersion, so it binds large fragments too weakly. A star marks what is adsorbed. Each fragment is alone in its cell on a clean face, where a film that grows is crowded and rough. Energies are electronic, with no zero-point energy unless they say so. The slab is Ni42Si48, with its lowest 51 atoms held, in a cell of 1.16 nm² by 25 Å, with a dipole correction. Its k-mesh is 2×2 shifted for structures and 3×3 shifted for energies, which are extrapolated from a Gaussian smearing of 0.2 eV. Each energy had a search for lower electronic states. rev-vdW-DF2's also tested for a magnet, and the other methods have spin only where it found one. Wavenumbers are with the slab held still, so by the reduced mass the stretch of a bond to one of its atoms is too low, by up to about half where that atom is much the lighter. Reactants and products are each at their lowest found, and apart, from runs that aren't among those timed here. Atoms count as bonded within 1.22 times the sum of their covalent radii plus 0.1 Å, and hollows of different stacking aren't told apart.", "search": "The learned potential PET-MAD began 18 scans and 40 guesses with the bonds half made, and refined the lowest, which it also tried at 24 other places. Another learned potential climbed from 32 copies of the lowest tops. DFT tried 1 of the lowest paths, and a lower one may exist. Moves between sites and conformers are taken to be faster than the step. One calculator jumped between all these structures, which is the likely cause of any warning on its trajectory's energy.", "known_errors": ["Against 15 barriers of small molecules on Ru, Rh, Ir and NiAl, derived from measurements (three are those of functionals that match molecular beams, one of them RPBE), the mean absolute error was 0.41 eV (46% of the mean size) in rev-vdW-DF2, 0.50 (55%) in r²SCAN+rVV10, 0.35 (39%) in optB88-vdW and 0.16 (18%) in RPBE. On average rev-vdW-DF2 put the 7 from the gas 0.56 eV (77%) too low, the 5 splittings on the surface 0.29 eV (31%) too low and the 3 recombinations 0.28 eV (22%) too high. In rev-vdW-DF2, 29 differences between them of over 0.2 eV (0.87 on average) were 58% off, and 86% had the right sign. So rev-vdW-DF2 missed our pass mark (0.2 eV and 25%, with differences under 50% off and 85% right in sign). RPBE met it. Trends between faces are barely tested. No measured case had a halogen, a precursor or a large ligand, or was on Mo or a silicide.", "A random 162 steps were searched again on PET-MAD alone, about three times as hard and from another seed. In rev-vdW-DF2 its top was over 0.1 eV lower (about 14% of a typical barrier) in 24, and that much higher in 11. Only 10 of the lower ones were converged saddles that lead to the products, and those were at most 0.5 eV lower.", "As a test of the program alone, VASP made r²SCAN+rVV10 single points on the same structures for 1099 steps of smaller fragments without spin. Its barriers differed from our DFT code's by a mean 0.004 eV (0.6% of their mean size), and by at most 0.03."], "outcome": "The top is a saddle that was converged on DFT's forces, with a negative curvature along its mode. DFT relaxations from its two sides gave the structures before and after it. Those could stop at 0.05 eV/Å, so either may be a shelf and no true minimum.", "top_above_the_reactants_eV": {"rev-vdW-DF2": 0.85, "r²SCAN+rVV10": 0.81, "optB88-vdW": 0.83, "RPBE": 0.91, "range": "0.10 eV, 12% of their mean size (0.04 eV without RPBE)"}, "reaction_energy_eV": {"rev-vdW-DF2": -0.56, "r²SCAN+rVV10": -0.75, "optB88-vdW": -0.57, "RPBE": -0.59, "range": "0.19 eV, 31% of their mean size (0.19 eV without RPBE)", "signs": "agree"}, "rates": {"about": "By transition-state theory, at kT/h over the highest in free energy of the top and the two sides, with no tunnelling, diffusion or count of equivalent paths. Where two fragments meet, a constant is per site, and is to be multiplied by both coverages. The adsorbate's atoms vibrate harmonically on a rigid slab, with imaginary modes and those under 50 cm⁻¹ raised to that, which understates the entropy of what is loosely bound.", "°C": [200, 300, 400], "forward": {"rev-vdW-DF2_zero_point_change_to_the_top_eV": -0.06, "rev-vdW-DF2_prefactor_over_the_top_at_300_°C_per_s": "7.7e+12", "log10_rate_constant_per_s": {"rev-vdW-DF2": [4.4, 6.0, 7.1], "r²SCAN+rVV10": [4.8, 6.3, 7.3], "optB88-vdW": [4.6, 6.1, 7.2], "RPBE": [3.8, 5.4, 6.6], "range": [1.0, 0.9, 0.7], "range_without_RPBE": [0.4, 0.3, 0.2]}}, "backward": {"rev-vdW-DF2_zero_point_change_to_the_top_eV": -0.03, "rev-vdW-DF2_prefactor_over_the_top_at_300_°C_per_s": "6.0e+12", "log10_rate_constant_per_s": {"rev-vdW-DF2": [-1.9, 0.7, 2.5], "r²SCAN+rVV10": [-3.7, -0.8, 1.3], "optB88-vdW": [-1.9, 0.7, 2.5], "RPBE": [-3.0, -0.2, 1.8], "range": [1.8, 1.5, 1.2], "range_without_RPBE": [1.8, 1.5, 1.2]}}}, "in_rev-vdW-DF2": {"apart": {"CHCHCHC(C)C*": "C to 1 Ni and 2 Si; C to 1 Ni and 1 Si; C to 1 Si (×2)", "CHCHCH*": "C to 2 Si; C to 1 Si", "CCC*": "C to 1 Ni and 2 Si; C to 1 Ni and 1 Si (×2)"}, "along_the_path": {"before": {"eV_against_the_top_on_the_structures_mesh": -0.78, "parting_C2–C4_Å": 1.51, "bonded": "C to 1 Ni and 2 Si (×2); C to 1 Si; C to 2 Si"}, "top": {"eV_against_the_top_on_the_structures_mesh": 0.0, "parting_C2–C4_Å": 2.26, "bonded": "C to 1 Ni and 1 Si; C to 1 Si (×2); C to 1 Ni and 2 Si; C to 2 Si"}, "after": {"eV_against_the_top_on_the_structures_mesh": -0.16, "parting_C2–C4_Å": 3.17, "bonded": "C to 1 Ni and 1 Si; C to 1 Si (×2); C to 1 Ni and 2 Si; C to 2 Si"}}, "at_the_top": {"bonds_to_the_slab_Å": {"C1–Si(s)": [1.84], "C1–Ni(s)": [1.9], "C2–Si(s)": [2.35], "C3–Si(s)": [1.86, 1.9], "C3–Ni(s)": [2.16], "C4–Si(s)": [1.88], "C8–Si(s)": [1.93, 2.0]}, "own_bonds_Å": {"C1–C2": 1.32, "C2–C3": 1.39, "C4–H5": 1.1, "C4–C6": 1.39, "C6–H7": 1.1, "C6–C8": 1.45, "C8–H9": 1.1}, "bader_charge_e": -4.17, "bader_charges_e": {"C1": -0.88, "C2": -0.18, "C3": -1.38, "C4": -0.72, "H5": 0.04, "C6": 0.0, "H7": 0.04, "C8": -1.14, "H9": 0.04}, "work_function_eV": {"clean": 4.92, "with_it": 4.55}, "d_band_centre_of_the_bonded_atoms_when_clean_eV": -2.1, "largest_move_of_a_slab_atom_Å": 0.33, "wavenumbers_cm-1": "270i 225 239 277 331 364 373 423 451 508 540 589 626 692 738 852 932 987 1129 1184 1214 1298 1404 1513 2999 3017 3040", "structure_Å": "C1 0.00 0.00 0.74; C2 1.12 0.66 0.97; C3 1.72 1.75 0.35; C4 2.54 -0.91 1.74; H5 3.08 -0.37 2.53; C6 1.69 -1.93 2.16; H7 1.57 -2.06 3.24; C8 0.83 -2.76 1.35; H9 0.15 -3.40 1.93; Si(s) -0.12 -1.67 -0.03; Ni(s) -1.60 0.40 -0.20; Si(s) 0.16 2.01 -0.70; Ni(s) 2.36 0.86 -1.51; Si(s) 3.35 2.50 -0.14; Si(s) 3.19 -0.78 -0.01; Si(s) 1.65 -3.63 -0.16"}}, "run_times": ["a search for a fragment's poses with the learned potential PET-MAD (99 atoms): 1,267 s on 16 vCPUs (AMD EPYC).", "a search for a step's saddles with the learned potential PET-MAD (99 atoms): 1,204 s on 16 vCPUs (AMD EPYC).", "rev-vdW-DF2 search for a saddle and its ends in our DFT code, with the learned potential PET-MAD choosing the steps (99 atoms): 459 s on 16 vCPUs (AMD EPYC).", "rev-vdW-DF2 relaxation of a slab in our DFT code (90 atoms): 40 s on 16 vCPUs (AMD EPYC).", "rev-vdW-DF2 single point on a slab in our DFT code, with a search for lower electronic states, 3 runs (90 to 99 atoms): 27 to 443 s each on 16 vCPUs (AMD EPYC).", "r²SCAN+rVV10 single point on a slab in our DFT code, with a search for lower electronic states, 2 runs (90 to 99 atoms): 126 to 197 s each on 16 vCPUs (AMD EPYC).", "optB88-vdW single point on a slab in our DFT code, with a search for lower electronic states, 2 runs (90 to 99 atoms): 44 to 64 s each on 16 vCPUs (AMD EPYC).", "RPBE single point on a slab in our DFT code, with a search for lower electronic states, 2 runs (90 to 99 atoms): 29 to 69 s each on 16 vCPUs (AMD EPYC).", "searches for saddles and their ends with a learned potential, and not DFT (99 atoms): 21 s on one shared H100.", "rev-vdW-DF2 force constants of an adsorbate by finite differences in our DFT code, 2 runs (99 atoms): 498 to 705 s each on 16 vCPUs (AMD EPYC)."]}